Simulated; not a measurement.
{"formula": "Ca2MgTcO6", "space_group": "P2_1/c", "property": "electric field gradients and quadrupole couplings", "method": {"name": "r²SCAN", "program": "dft", "known_error": "In our tests on 74 crystals, none a known magnet or with a U, 83 quadrupole couplings lay typically 10% from the measured ones, but small ones can be far off, and in four salts with nearly degenerate d orbitals Fe's Mössbauer splittings were mostly 1.6 to 3 times too large."}, "notes": ["The gradients are for atoms at rest. Vzz is the tensor's principal value of largest size. A coupling is the size of eQVzz/h, for the isotope's tabulated quadrupole moment Q (Stone, IAEA, INDC(NDS)-0833, 2021). A site's number counts its element's sites in the structure's order.", "The gradients are those of the magnetic state, whose order, uneven filling of the orbitals or slight distortion can give a site a gradient or an asymmetry that the structure's symmetry forbids. Where it makes a site's atoms differ, the largest is given. An NQR line leaves out the hyperfine field of that order, which would split it.", "The remaining notes are on the crystal's structure and ground state.", "Without a U, r²SCAN can turn an insulating oxide or halide with moments into a metal.", "r²SCAN can give a metal moments that are too large, or that the real one lacks, and can choose the wrong order."], "caution": "Some of these results are doubtful; see the notes after them.", "structure": {"cell": {"a": 5.366, "b": 5.513, "c": 9.353, "beta": 124.62}, "sites": [["Ca", "4e", 0.235, 0.0539, 0.746], ["Mg", "2a", 0, 0, 0], ["Tc", "2d", 0.5, 0, 0.5], ["O", "4e", 0.1657, 0.1953, 0.4568], ["O", "4e", 0.2688, 0.7178, 0.4552], ["O", "4e", 0.3425, 0.024, 0.2572]], "relaxed_in": "r²SCAN", "starting_structure": "a calculated one from the Alexandria database"}, "values": {"sites": {"Ca": {"Vzz_1e21_V_per_m2": -2.11, "asymmetry": 0.04, "isotope": "43Ca", "quadrupole_coupling_size_MHz": 2.09, "highest_NQR_line_MHz": 0.447}, "Mg": {"Vzz_1e21_V_per_m2": 0.83, "asymmetry": 0.28, "Vzz_axis": "towards a neighbouring O", "isotope": "25Mg", "quadrupole_coupling_size_MHz": 4.01, "highest_NQR_line_MHz": 1.18}, "Tc": {"Vzz_1e21_V_per_m2": 8.99, "asymmetry": 0.3, "isotope": "99Tc", "quadrupole_coupling_size_MHz": 28.0, "highest_NQR_line_MHz": 4.64}, "O1": {"Vzz_1e21_V_per_m2": 3.12, "asymmetry": 0.66, "isotope": "17O", "quadrupole_coupling_size_MHz": 1.93, "highest_NQR_line_MHz": 0.541}, "O2": {"Vzz_1e21_V_per_m2": -1.6, "asymmetry": 0.73, "isotope": "17O", "quadrupole_coupling_size_MHz": 0.99, "highest_NQR_line_MHz": 0.274}, "O3": {"Vzz_1e21_V_per_m2": 3.33, "asymmetry": 0.95, "isotope": "17O", "quadrupole_coupling_size_MHz": 2.06, "highest_NQR_line_MHz": 0.55}}}, "ground_state": {"method": "r²SCAN", "program": "dft", "energy_above_hull_meV_per_atom": 0, "magnetic_order": "ferromagnetic"}, "notes_on_the_results": {"notes": ["At Ca, Tc, O1, O2 and O3, a coarser mesh of k-points may change the gradient by up to a quarter, or by 0.04 × 10²¹ V/m² where it is small.", "Where the asymmetry is near 1, Vzz's sign and axis say little."]}, "run_times": {"this_property": ["r²SCAN single point with electric field gradients, 2 runs (20 atoms, spin-polarised): 33 s (392 k-points) and 2.1 min (840 k-points) on 16 vCPUs."]}}